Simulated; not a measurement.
{"property": "formation energy and charge levels of a defect in a 2D semiconductor or insulator", "host": "monolayer MoSe₂ (2H)", "formula": "MoSe2", "defect": "Si on a site of Se beside a vacancy on a site of Se in the same plane of atoms", "symbol": "Si_Se–v_Se", "series": ["Atoms on a site of Se, beside a vacancy on a site of Se in the same plane of atoms, in monolayer MoSe₂, with what is put in changing", "Monolayers with Si on the site of an anion beside a vacancy on the site of an anion in the same plane of atoms, with the host changing"], "method": "Plane-wave PAW DFT in our DFT code, on a free-standing monolayer that repeats only in its plane, with no symmetry and no vibrations. r²SCAN+rVV10 made 74 rough relaxations in a cell of 48 sites at one k-point, from different sites, remade bonds, random moves and net spins, and from the lowest neutral shapes among 120 relaxations in a learned potential. The search had no starts from the learned potential PET-MAD. In 3,051 other cases its starts gave a neutral form over 0.1 eV (4% of a typical gap) below the other first starts' in 1.0%, and such a form of another defect in 2.4%. That test covered only neutral states. r²SCAN+rVV10 relaxed the lowest few at each charge in the main cell of 108 sites at Γ, and HSE06, which has no dispersion here, relaxed the lowest few of those, and each charge's shape at the next. r²SCAN+rVV10 also tried HSE06's lowest. rev-vdW-DF2 relaxed only r²SCAN+rVV10's lowest, or failing that HSE06's. Each of these three functionals has its own lattice, which is held. Forces were brought under 0.025 eV/Å. The charges from −2 to +2 were tried. The screened hybrid is a single point on HSE06's structure. It is r²SCAN with a share of exact exchange that follows the sheet's calculated screening, from 6% at short range to 100% at long range. Spin–orbit coupling is only in the values that name it, which are single points with any moment along the normal. Each listed charge's lowest state in the main cell was tested by our DFT code's search for lower electronic states. A charged cell is corrected to a lone defect by our own form of the dielectric-slab correction (after Komsa and others, Phys. Rev. X 4, 031044), with r²SCAN+rVV10's static polarisabilities and the far atoms' potentials.", "lab_check_and_known_error": "This kind missed its lab check for levels, sites and ionisation energies, and passed it for the type of doping. The levels were measured by tunnelling in Mo and W dichalcogenides on substrates, while these sheets are free, and are themselves uncertain by 0.1 to 0.35 eV. With spin–orbit shifts added, HSE06's one-electron levels missed 21 measured depths by 0.30 eV on average (14% of the gap, against a mark of 10%), mostly by being shallower, and ordered 87% of clearly different pairs rightly. Its charge transition levels missed 12 by 0.29 eV (15%), the screened hybrid's by 0.27 (14%), and both ordered only 55% rightly. HSE06 had the measured type of doping in 24 of 26 cases, and the site, shape or spin in 10 of 14, some of them measured on thicker crystals, and two hosts' ionisation energies missed by 3% on average. Before doubtful measurements were set aside those were 25 of 29, 10 of 15 and, for three hosts, 6%. No formation energy was checked against a measurement. In r²SCAN+rVV10, and mostly in Mo and W dichalcogenides, a cell about twice as large moved formation energies and levels by 0.02 eV on average (under 1% of the mean energy or gap), though a shallow carrier's can move by 0.2. In that functional VASP repeated 49 formation energies to 0.02 eV on average (0.7% of their mean size), and 99 levels to under 0.01 eV (0.3% of the gap). In 59 cases from across this kind, a search with three times the starts found an HSE06 state that was over 0.1 eV lower (4% of a typical gap) at 10 of 195 charges, by up to 0.85 eV, though at none in a Mo or W dichalcogenide.", "definitions": "A defect counts as named while its guests stay near their sites and no other atom leaves its own by most of a bond. Other defects of the same atoms, such as swaps, weren't searched in full. Charge transition levels are thermodynamic, between the lowest shapes and spins found at each charge, and include the weakly screened energy of charging a sheet in vacuum. Of the band gaps, only the screened hybrid's and G₀W₀'s have that energy too, so a level just beyond another method's edge (a negative depth) can be inside a free sheet's gap. The screened hybrid's depths can be a few tenths of an eV too large, as its gap is mostly wider than G₀W₀'s and lacks spin–orbit coupling. A substrate or a dielectric would narrow the gap, and make donors and acceptors shallower. A carrier spreads over the cell if its mean weight on the outer half of the atoms is over 60% of that on all. A charge that is only such a carrier isn't counted, and a method that doesn't hold a charge has no value for its levels. A defect that is positive at mid-gap acts as a donor, and one that is negative as an acceptor, while a neutral one may still be a deep trap. There two charges are given where a level lies within 0.1 eV, and a neutral defect's spread carrier counts as given up. The screening length is 2π times the in-plane polarisability. One-electron levels are Kohn–Sham eigenvalues above that method's valence band, aligned by the far atoms with no charge correction. They're among the ten bands on either side of the last filled one, less those that spread over the cell. Without spin or spin–orbit coupling each holds two electrons. HSE06's solid reservoirs have r²SCAN+rVV10's cells, which are scaled to its own minimum unless they hold layers, chains or molecules. In a limit that is rich in one of the host's elements, the monolayer sets the other's, and no further compound is considered. A method in which the monolayer is unstable against its elements has no such limits. Heights count from the bent sheet, and nearest atoms are in Å from the defect's middle, with z along the normal. Moments are Hirshfeld's. A small v is a vacancy.", "notes": ["Si_Se–v_Se(-2) has another spin within 0.05 eV in HSE06, so its spin is undecided.", "Si_Se–v_Se(-2) has opposed moments in HSE06, which favours them, so it may be a broken-symmetry stand-in for the true spin state. Its largest moment is 0.7 μB there, and 0.0 in r²SCAN+rVV10.", "At the charge +2, HSE06 didn't hold a further hole at the defect.", "In the screened hybrid the charge +1 is stable over less than 0.15 eV, which is within the method's error."], "host_values": {"lattice_constants_Å": {"HSE06": [3.281], "r²SCAN+rVV10": [3.304], "rev-vdW-DF2": [3.304]}, "bonds_in_HSE06_Å": {"Mo–Se": [2.51]}, "band_gap_eV": {"HSE06": 1.98, "screened hybrid": 2.44, "r²SCAN+rVV10": 1.57, "rev-vdW-DF2": 1.49, "r²SCAN+rVV10 with spin–orbit coupling": 1.46, "G₀W₀ from r²SCAN, on HSE06's structure": 2.18}, "valence_band_from_the_vacuum_eV": {"HSE06": -5.72, "screened hybrid": -5.99, "r²SCAN+rVV10": -5.58, "rev-vdW-DF2": -5.53, "r²SCAN+rVV10 with spin–orbit coupling": -5.48}, "static_screening_length_in_r²SCAN+rVV10_Å": 49.5, "carriers_trapped_by_the_perfect_sheet": {"about": "In the same cells and methods, the sheet with no defect was searched for a pair of holes or of electrons that traps itself, from joined atoms and broken bonds, and in HSE06 for a single carrier, from a few distortions. A positive depth means that they are lower trapped than in the band, and a negative one that the state is metastable. No barrier to trapping was calculated, and none of this was checked against a measurement.", "states": [{"carriers": "an electron", "structure_in_HSE06": "No bond is made or broken. The largest moment is 0.53 μB, on Mo.", "transition": "(0/-1)", "below_the_conduction_band_eV": {"HSE06": -0.29, "screened hybrid": -0.07}}]}, "formation_energy_eV_per_formula_unit": {"HSE06": -2.31, "r²SCAN+rVV10": -2.05, "rev-vdW-DF2": -1.85}}, "formation_energy_when_neutral_eV": {"from diamond-structure Si and solid Se (P3_121)": {"HSE06": 5.74, "r²SCAN+rVV10": 5.78, "rev-vdW-DF2": 5.34}, "on the two limits": "They are lower bounds, since a guest's own compounds with the host's elements may form first, which can raise them by several eV.", "Mo-rich, with Si from diamond-structure Si": {"HSE06": 3.43, "r²SCAN+rVV10": 3.73, "rev-vdW-DF2": 3.49}, "Se-rich, with Si from diamond-structure Si": {"HSE06": 5.74, "r²SCAN+rVV10": 5.78, "rev-vdW-DF2": 5.34}}, "energy_to_part_it_into_its_two_neutral_defects_eV": {"HSE06": 0.0, "r²SCAN+rVV10": 0.01, "rev-vdW-DF2": 0.03}, "charge_with_the_Fermi_level_at_mid_gap": {"HSE06": "0", "screened hybrid": "0 or -1", "r²SCAN+rVV10": "0", "rev-vdW-DF2": "0"}, "charges_stable_within_the_gap": {"HSE06": [0, -1], "screened hybrid": [1, 0, -1]}, "charge_transition_levels": [{"transition": "(+1/0)", "from_the_vacuum_eV": {"HSE06": -5.9, "screened hybrid": -5.87, "r²SCAN+rVV10": -5.82}, "above_the_valence_band_eV": {"HSE06": -0.17, "screened hybrid": 0.12, "r²SCAN+rVV10": -0.24}, "below_the_conduction_band_eV": {"HSE06": 2.15, "screened hybrid": 2.32, "r²SCAN+rVV10": 1.81}}, {"transition": "(0/-1)", "from_the_vacuum_eV": {"HSE06": -4.62, "screened hybrid": -4.7, "r²SCAN+rVV10": -4.68, "rev-vdW-DF2": -4.63, "r²SCAN+rVV10 with spin–orbit coupling": -4.67}, "above_the_valence_band_eV": {"HSE06": 1.1, "screened hybrid": 1.28, "r²SCAN+rVV10": 0.9, "rev-vdW-DF2": 0.9, "r²SCAN+rVV10 with spin–orbit coupling": 0.81}, "below_the_conduction_band_eV": {"HSE06": 0.88, "screened hybrid": 1.15, "r²SCAN+rVV10": 0.67, "rev-vdW-DF2": 0.59, "r²SCAN+rVV10 with spin–orbit coupling": 0.66}}, {"transition": "(-1/-2)", "from_the_vacuum_eV": {"HSE06": -3.53, "screened hybrid": -3.52, "r²SCAN+rVV10": -3.54, "rev-vdW-DF2": -3.67, "r²SCAN+rVV10 with spin–orbit coupling": -3.54}, "above_the_valence_band_eV": {"HSE06": 2.19, "screened hybrid": 2.47, "r²SCAN+rVV10": 2.04, "rev-vdW-DF2": 1.87, "r²SCAN+rVV10 with spin–orbit coupling": 1.94}, "below_the_conduction_band_eV": {"HSE06": -0.21, "screened hybrid": -0.03, "r²SCAN+rVV10": -0.47, "rev-vdW-DF2": -0.37, "r²SCAN+rVV10 with spin–orbit coupling": -0.48}, "notes_on_the_results": {"caution": ["In HSE06 and the screened hybrid the perfect sheet's own level for trapped electrons is deeper than this one or within 0.2 eV of it, so in this step the defect holds them little better, if at all."]}}], "agreement_of_the_methods": "HSE06, r²SCAN+rVV10 and rev-vdW-DF2 agree on the sign of the formation energy from the elements, and span 0.44 eV, or 8% of the largest. HSE06, screened hybrid, r²SCAN+rVV10 and rev-vdW-DF2 agree on its charge at mid-gap, though a level lies close to there. From the vacuum, the 3 functionals' (+1/0) levels span 0.08 eV, or 4% of HSE06's gap. From the vacuum, the 4 functionals' (0/-1) levels span 0.08 eV, or 4% of HSE06's gap. From the vacuum, the 4 functionals' (-1/-2) levels span 0.15 eV, or 8% of HSE06's gap.", "states": [{"charge": 1, "method": "HSE06", "net_spin_μB": 1, "structure": "One Si lies 0.53 Å inwards and 0.11 Å sideways from a site of Se, with 3 Mo at 2.35 and 2.40 (×2) Å and 1 Se at 2.65 Å. A site of Se is empty, and around it Mo–Mo is 2.97, 3.04 and 3.12 Å, against 3.28 Å in the perfect sheet. The two sites are 3.28 Å apart, in one plane of atoms.", "largest_moments_μB": ["Mo 0.30", "Mo 0.19", "Mo 0.16", "Mo 0.08", "Mo -0.07", "Mo 0.06", "Si 0.05"], "Bader_charges_e": ["Si +0.34"], "one_electron_levels_in_the_gap_eV": {"HSE06": ["1.29: up, empty, 53% on Mo, 24% on Se, 24% on Si", "1.45: up, empty, 68% on Mo, 28% on Se", "1.74: up, empty, 64% on Mo, 24% on Se, 12% on Si", "1.79: up, empty, 74% on Mo, 25% on Se", "0.33: down, empty, 68% on Mo, 25% on Se, 7% on Si", "1.31: down, empty, 55% on Mo, 23% on Se, 22% on Si", "1.47: down, empty, 65% on Mo, 28% on Se, 7% on Si", "1.80: down, empty, 70% on Mo, 24% on Se, 6% on Si"]}, "charge_correction_eV": 0.73, "nearest_atoms": ["Si 0.77 -1.43 1.06", "Mo 0.88 -3.49 -0.06", "Mo -0.89 -0.22 -0.15", "Mo 2.58 -0.36 -0.10", "Mo 0.76 2.34 -0.17", "Mo -2.37 2.37 -0.19", "Se 0.84 -1.42 -1.59", "Se -2.33 -1.26 1.60", "Se 2.37 1.45 1.58", "Se 0.80 4.17 1.55", "Se -3.93 1.46 1.56", "Se -2.36 4.18 1.54", "Se 4.11 -1.39 1.61", "Se -0.77 -4.26 1.66", "Se 2.53 -4.28 1.65", "Se -0.80 1.51 -1.92", "Mo -2.36 -3.27 -0.02"]}, {"charge": 0, "method": "HSE06", "net_spin_μB": 0, "structure": "One Si lies 0.53 Å inwards and 0.11 Å sideways from a site of Se, with 3 Mo at 2.37 Å and 1 Se at 2.68 Å. A site of Se is empty, and around it Mo–Mo is 2.99, 3.08 and 3.13 Å, against 3.28 Å in the perfect sheet. The two sites are 3.29 Å apart, in one plane of atoms.", "Bader_charges_e": ["Si +0.37"], "one_electron_levels_in_the_gap_eV": {"HSE06": ["1.38: empty, 53% on Mo, 24% on Se, 23% on Si", "1.54: empty, 68% on Mo, 28% on Se, 5% on Si", "1.86: empty, 65% on Mo, 25% on Se, 11% on Si"], "r²SCAN+rVV10 with spin–orbit coupling": ["0.88 (×2): empty", "1.02 (×2): empty", "1.33 (×2): empty"]}, "nearest_atoms": ["Si 0.77 -1.40 1.05", "Mo -0.91 -0.28 -0.20", "Mo 2.58 -0.42 -0.13", "Mo 0.87 -3.49 -0.07", "Mo 0.76 2.31 -0.17", "Mo -2.37 2.33 -0.19", "Se 0.84 -1.46 -1.63", "Se -2.33 -1.30 1.58", "Se 2.37 1.40 1.56", "Se 0.80 4.13 1.55", "Se -3.94 1.42 1.55", "Se -2.37 4.14 1.54", "Se 4.10 -1.43 1.60", "Se -0.78 -4.27 1.64", "Se 2.52 -4.30 1.63", "Se -0.80 1.48 -1.93", "Mo -2.37 -3.28 -0.04"], "next_states_found": [{"higher_by_eV": {"HSE06": 0.4}, "net_spin_μB": 2, "structure": "One Si lies 0.14 Å inwards and 0.12 Å sideways from a site of Se, with 3 Mo at 2.43, 2.49 and 2.52 Å. A site of Se is empty, and around it Mo–Mo is 3.04 and 3.09 (×2) Å, against 3.28 Å in the perfect sheet. The two sites are 3.28 Å apart, in one plane of atoms."}]}, {"charge": -1, "method": "HSE06", "net_spin_μB": 1, "structure": "One Si lies 0.20 Å inwards and 0.12 Å sideways from a site of Se, with 3 Mo at 2.44 (×2) and 2.47 Å. A site of Se is empty, and around it Mo–Mo is 3.09 and 3.11 (×2) Å, against 3.28 Å in the perfect sheet. The two sites are 3.29 Å apart, in one plane of atoms.", "largest_moments_μB": ["Si 0.52", "Mo 0.15", "Mo 0.11"], "Bader_charges_e": ["Si +0.15"], "one_electron_levels_in_the_gap_eV": {"HSE06": ["0.08: up, filled, 71% on Mo, 24% on Se, 5% on Si", "0.34: up, filled, 48% on Mo, 28% on Si, 24% on Se", "1.72: up, empty, 73% on Mo, 25% on Se", "1.86: up, empty, 68% on Mo, 28% on Se", "0.10: down, filled, 71% on Mo, 24% on Se, 6% on Si", "0.13: down, filled, 68% on Mo, 25% on Se, 7% on Si", "1.58: down, empty, 55% on Mo, 25% on Se, 21% on Si", "1.79: down, empty, 72% on Mo, 26% on Se"], "r²SCAN+rVV10 with spin–orbit coupling": ["0.02: filled", "0.07: filled", "0.12: filled", "0.28: filled", "1.11: empty", "1.20: empty", "1.26: empty", "1.34: empty"]}, "charge_correction_eV": 0.72, "nearest_atoms": ["Si 0.78 -1.38 1.36", "Mo -0.81 -0.39 -0.20", "Mo 2.48 -0.47 -0.15", "Mo 0.86 -3.37 -0.09", "Mo 0.77 2.28 -0.17", "Mo -2.34 2.29 -0.17", "Se -2.32 -1.35 1.56", "Se 2.34 1.35 1.55", "Se 0.83 -1.47 -1.76", "Se -3.93 1.38 1.56", "Se 0.79 4.11 1.55", "Se -2.36 4.11 1.55", "Se 4.05 -1.44 1.57", "Se -0.76 -4.25 1.61", "Se 2.48 -4.27 1.61", "Se -0.78 1.42 -1.90"], "next_states_found": [{"higher_by_eV": {"HSE06": 0.21}, "net_spin_μB": 1, "structure": "One Si lies 0.60 Å inwards and 0.16 Å sideways from a site of Se, with 3 Mo at 2.38 Å and 1 Se at 2.56 Å. A site of Se is empty, and around it Mo–Mo is 2.92, 3.20 and 3.23 Å, against 3.28 Å in the perfect sheet. The two sites are 3.28 Å apart, in one plane of atoms. Of the host's atoms, these have drawn together: Mo–Mo from 3.28 to 2.92 Å."}]}, {"charge": -2, "method": "HSE06", "net_spin_μB": 0, "structure": "One Si lies 0.13 Å inwards and 0.12 Å sideways from a site of Se, with 3 Mo at 2.42, 2.47 and 2.50 Å. A site of Se is empty, and around it Mo–Mo is 3.12 (×2) and 3.24 Å, against 3.28 Å in the perfect sheet. The two sites are 3.28 Å apart, in one plane of atoms.", "largest_moments_μB": ["Mo 0.66", "Si -0.42", "Mo 0.37", "Mo -0.33", "Mo -0.12", "Mo -0.08"], "Bader_charges_e": ["Si +0.10"], "one_electron_levels_in_the_gap_eV": {"HSE06": ["0.25 (×2): up, filled, 64% on Mo, 26% on Se, 10% on Si", "0.82: up, filled, 63% on Mo, 26% on Se, 11% on Si", "1.93: up, empty, 52% on Mo, 25% on Si, 23% on Se", "0.12: down, filled, 72% on Mo, 26% on Se", "0.17: down, filled, 62% on Mo, 23% on Se, 15% on Si", "0.30: down, filled, 62% on Mo, 26% on Se, 12% on Si", "0.55: down, filled, 47% on Mo, 30% on Si, 23% on Se"], "r²SCAN+rVV10 with spin–orbit coupling": ["0.25 (×2): filled", "0.30 (×2): filled", "0.76 (×2): filled", "1.41 (×2): empty"]}, "charge_correction_eV": 2.91, "nearest_atoms": ["Si 0.79 -1.37 1.42", "Mo -0.77 -0.47 -0.19", "Mo 2.47 -0.50 -0.16", "Mo 0.85 -3.36 -0.09", "Mo 0.75 2.26 -0.16", "Mo -2.37 2.34 -0.18", "Se 2.34 1.32 1.55", "Se -2.34 -1.38 1.54", "Se -3.94 1.38 1.54", "Se 0.78 4.10 1.56", "Se -2.38 4.13 1.57", "Se 4.04 -1.45 1.56", "Se -0.77 -4.25 1.61", "Se 0.84 -1.49 -1.79", "Se 2.47 -4.26 1.60", "Se -0.81 1.38 -1.86"], "next_states_found": [{"higher_by_eV": {"HSE06": 0.02}, "net_spin_μB": 2, "structure": "One Si lies 0.19 Å inwards and 0.13 Å sideways from a site of Se, with 3 Mo at 2.45 (×2) and 2.48 Å. A site of Se is empty, and around it Mo–Mo is 3.11, 3.13 and 3.27 Å, against 3.28 Å in the perfect sheet. The two sites are 3.28 Å apart, in one plane of atoms."}]}], "run_times": ["r²SCAN+rVV10 single point in our DFT code (48 atoms): 16 s on 4 vCPUs (AMD EPYC).", "r²SCAN+rVV10 rough relaxations of the search, up to eight in turn, in our DFT code, 19 runs (47 atoms): 46 to 1,582 s each on 4 vCPUs (AMD EPYC 9755).", "relaxations with a learned potential, and not DFT (47 atoms): 5 s on one shared H100.", "r²SCAN+rVV10 single point in our DFT code, 6 runs (107 to 108 atoms): 37 to 208 s each on 16 vCPUs (AMD EPYC, AMD EPYC 9755).", "r²SCAN+rVV10 relaxation in our DFT code, 10 runs (107 atoms): 106 to 562 s each on 16 vCPUs (AMD EPYC 9755, Intel Xeon 6975P-C).", "HSE06 single point in our DFT code (108 atoms): 18 s on one H200.", "HSE06 relaxation in our DFT code, 10 runs (107 atoms): 13 to 29 s each on one H100.", "HSE06 search for a lower electronic state in our DFT code, 4 runs (107 atoms): 45 to 65 s each on one H100.", "r²SCAN+rVV10 search for a lower electronic state in our DFT code, 4 runs (107 atoms): 440 to 1,218 s each on 16 vCPUs (AMD EPYC 9755, Intel Xeon 6975P-C).", "screened hybrid single point in our DFT code (108 atoms): 23 s on one H200.", "screened hybrid single point with a search for a lower electronic state in our DFT code, 4 runs (107 atoms): 43 to 141 s each on one H100.", "rev-vdW-DF2 single point in our DFT code (108 atoms): 30 s on 16 vCPUs (AMD EPYC).", "rev-vdW-DF2 relaxation with a search for a lower electronic state in our DFT code, 4 runs (107 atoms): 94 to 347 s each on 16 vCPUs (AMD EPYC 9755).", "r²SCAN+rVV10 spin–orbit single point in our DFT code (108 atoms): 14 s on one H200.", "r²SCAN+rVV10 spin–orbit single point with a search for a lower electronic state in our DFT code, 4 runs (107 atoms): 20 to 45 s each on one H100."]}